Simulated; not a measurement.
{"formula": "Rh7Sb", "space_group": "Fm-3m", "property": "orbital make-up of the electronic states", "method": {"name": "r²SCAN, with Löwdin's projections of the states", "program": "our DFT code", "known_error": "In our tests on 61 crystals, our DFT code and VASP agreed within 0.05 eV on a centre and 1 point on a share nine times in ten, but another choice of orbitals often changes a share by 10 to 60% of itself, and typically moves a centre by 0.1 eV, or by 0.3 for an early metal's d and 0.7 for a metal's p."}, "notes": ["Our DFT code projects the states on free atoms' orbitals, made orthogonal by Löwdin's method, and our own script averages over energy, so counts and shares are approximate.", "A shell's centre is the mean energy of the middle 80% of its filled states, over all its element's atoms, and its marks are the means around their 10% and 90% points. Its count includes its share of the bonds, so a formally empty shell has one too.", "Energies are from the Fermi level, and states are counted down to −12 eV, or −17 for Sb 5s and Sb 5p. A shell may have gaps between its marks, so its centre is a mean and needn't be a level. Weight in a distant band can pull a mark far out, and the centre too.", "Densities of states are of both spins, and are converged to about 5%, except beside narrow peaks and in dips. Those at the Fermi level are averaged over about 0.1 eV, so beside a steep edge they take in its tail.", "The rest of the states lies in shells that aren't named, such as most elements' outer s, or in no orbital, as between the atoms. Most metals' empty p shells aren't projected on, so their neighbours' counts and shares take in part of that weight.", "These states are calculated without spin–orbit coupling, which would split Sb 5p."], "values": {"filled_shells": {"Rh 4d": {"electrons_per_atom": 8.2, "centre_eV": -2.88, "lower_mark_eV": -5.3, "upper_mark_eV": -0.7}, "Sb 5s": {"electrons_per_atom": 1.5, "centre_eV": -10.68, "lower_mark_eV": -11.9, "upper_mark_eV": -2.4}, "Sb 5p": {"electrons_per_atom": 3.0, "centre_eV": -5.45, "lower_mark_eV": -6.9, "upper_mark_eV": -2.9}}, "states_at_the_fermi_level_per_eV_per_atom": 1.03, "mean_states_per_eV_per_atom_in_ranges_from_the_fermi_level": {"−1.5 to 0 eV": 1.26, "−0.3 to 0 eV": 0.94, "0 to 0.3 eV": 1.02, "0 to 1.5 eV": 0.82}, "shares_at_the_fermi_level_percent": {"Rh 4d": 92, "Sb 5s": 2, "Sb 5p": 1, "the rest": 6}, "states_at_the_fermi_level_per_eV_per_atom_of_its_element": {"Rh 4d": 1.08, "Sb 5s": 0.14, "Sb 5p": 0.069}}, "structure": {"cell": {"a": 7.724}, "sites": [["Rh", "4a", 0, 0, 0], ["Rh", "24d", 0, 0.25, 0.25], ["Sb", "4b", 0.5, 0.5, 0.5]], "relaxed_in": "r²SCAN", "starting_structure": "a calculated one from the Alexandria database"}, "ground_state": {"method": "r²SCAN", "program": "our DFT code", "energy_above_hull_meV_per_atom": 18, "magnetic_order": "none"}, "notes_on_the_results": {"notes": ["Within 1.5 eV of the Fermi level the density of states, per eV and atom and averaged over about 0.1 eV, is highest (2.07) at the lower end of that range. Within 1.5 eV of the Fermi level it is lowest (0.33) at +1.10 eV."]}, "run_times": {"this_property": ["Our DFT code, r²SCAN single point with density of states (8 atoms, 8×8×8 k-mesh, 15×15×15 k-mesh for the density of states): 22 s on 4 vCPUs (AMD EPYC)."]}}